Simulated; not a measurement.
{"formula": "GeTe", "space_group": "R3m", "property": "point defect", "of": {"defect": "Rh on Ge's site"}, "method": {"name": "r²SCAN+rVV10 supercell at one k-point, searched from several starting structures in PBEsol, corrected for its size, and set against HSE06's band edges, with the energies of the states that are stable or nearly so from a larger supercell of 100 atoms", "program": "VASP 6.6.1, with our DFT code for the band edges and the permittivity, and pydefect 0.10.1 for the correction", "known_error": "Twenty-nine levels of Ti to Cu, nearly all in tetrahedral semiconductors, were 0.2 eV from measured ones on average, but both in gaps of over 3.5 eV were 0.8 too high; formation energies were 0.5 eV off for Schottky and Frenkel pairs, nearly all in halides, and a like calculation of neutral oxygen vacancies was 0.8 eV off; those tests had no larger supercell and no 4d or 5d guest. This method failed a later check on impurities in Ge, which was that check's only host with a gap under 1 eV. It missed 7 of 21 measured levels, and we allowed at most a fifth. With each missed one put at a band edge, it was off by 24% of the gap on average, and a guess of mid-gap by 23%. That leaves out 9 more, which it hadn't settled or hadn't been run for."}, "notes": ["Charges from +3 to −3 were calculated, in a supercell of 50 atoms whose images lie 10.8 Å apart. There, at one mean-value k-point, away from Γ, VASP relaxed 42 defect structures with PBEsol, and then, with r²SCAN+rVV10, the best at each charge that the defect held. A relaxation stops, often at its first step in the second functional, once it is predicted to gain under 4 meV more in the first or 8 meV in the second, and that gain is counted. One that runs out of steps may have up to 50 meV left. The size correction (after Kumagai and Oba) uses a static permittivity of 39 to 104 by axis.", "Where Rh has a partly filled d or f shell, its levels are less sure, since r²SCAN misplaces such a shell.", "The remaining notes are on the crystal's structure and ground state.", "A real form can lie above another if it is made at high pressure or temperature. DFT can also misrank two forms, as r²SCAN puts rutile above anatase, and hcp Co above bcc.", "Without spin–orbit coupling, a narrow gap in r²SCAN+rVV10 of a compound of Sb, Te, Hg or Tl can be too wide as well as too narrow."], "caution": "Some of these results are doubtful; see the notes after them.", "values": {"host_band_gap_eV": 0.73, "stable_charges": [0, -3], "further_charges_may_be_stable": true, "transition_levels": [{"charges": "0/-3", "above_valence_band_eV": 0.25, "below_conduction_band_eV": 0.48}], "formation_energy_with_fermi_level_at_valence_band_top_eV": {"0": 1.85, "-1": 2.18, "-2": 2.38, "-3": 2.59}, "formation_energy_with_fermi_level_in_mid_gap_eV": 1.5, "growth_for_these_energies": {"favours_the_defect": "most", "chemical_potentials_from_elements_at_0_K_eV": {"Rh": -1.57, "Ge": -0.09}, "in_equilibrium_with": ["elemental Te", "solid Rh₂Ge₃Te₃ from our own calculations"]}, "unpaired_electrons": {"0": 1, "-3": 0}, "capture_of_a_carrier": {"charge_before": 0, "captures": "electron", "zero_phonon_line_eV": 0.39, "relaxation_energy_eV": 0.09, "mean_phonon_energy_meV": null, "huang_rhys_factor": null, "classical_barrier_to_nonradiative_capture_eV": null, "emission_peak_if_radiative_eV": 0.3, "emission_width_at_300_K_eV": 0.16}}, "structure": {"cell": {"a": 4.172, "c": 10.81}, "sites": [["Ge", "3a", 0, 0, 0], ["Te", "3a", 0, 0, 0.4677]], "relaxed_in": "r²SCAN+rVV10", "starting_structure": "a calculated one from the Materials Project"}, "ground_state": {"method": "r²SCAN+rVV10", "program": "our DFT code", "energy_above_hull_meV_per_atom": 24, "magnetic_order": "none"}, "notes_on_the_results": {"notes": ["Aligned by the mean electrostatic potential, HSE06's valence-band top lies 0.09 eV below r²SCAN+rVV10's, and its conduction-band bottom 0.12 eV above r²SCAN+rVV10's, whose gap is 0.52 eV with the supercell's settings. These values leave out spin–orbit coupling, which narrows the ground state's gap by 0.08 eV. Unless it is said below, a deep level stays put while those edges move, so its depth changes by that edge's shift.", "With r²SCAN+rVV10, VASP also relaxed the states that are stable or nearly so in a larger supercell, of 100 atoms whose images lie 14.0 Å apart, and corrected them likewise. That changed their energies by −0.33 eV at +1, −0.20 eV at 0, −0.14 eV at −1, −0.17 eV at −2 and −0.10 eV at −3. The results include those changes, while the structures, the relaxation that follows a capture and any other state's energy are the first cell's. Counting from the valence-band top, the first cell alone gave (0/−3) at 0.21 eV. A still larger cell might move the formation energy by up to as much again, either way.", "The level (0/−3) takes more than one electron at once, but there the charge −1 lies 0.08 eV higher and −2 lies 0.04 eV higher, so near that a negative U isn't shown.", "At a charge of 0, with one unpaired electron and 62% of the atoms' spin on one Rh, it has 6 Te at 2.70 to 2.90 Å, where Ge had 6 Te at 2.81 to 3.23 Å. At a charge of −3, it has 3 Ge at 2.48 to 2.54 Å and 4 Te at 2.70 to 2.80 Å, where Ge had 6 Te at 2.81 to 3.23 Å (of which 3 Te are now 5.31 to 5.34 Å away), and lies 2.7 Å off the site.", "At a charge of 0 the defect can capture an electron from the conduction-band bottom, which frees 0.39 eV. The atoms then move, by 2.1 amu^½ Å in mass-weighted distance, and give 0.09 eV to phonons, so the emission peaks at 0.30 eV. They relax too little within the cell for the phonons' energy to be told from noise, but by a classical estimate the band is 0.16 eV wide at half its height at 300 K. As it came, that energy is 12 meV, for a Huang–Rhys factor of 7.5, which is only for information. The two states' parabolas cross 0.25 eV up, which is the classical barrier to capture without light. Any error in HSE06's gap passes into these energies. This capture is at the level (0/−1), 0.33 eV above the valence-band top and 0.39 eV below the conduction-band bottom. That isn't among the levels above, since the state at a charge of −1 misses being stable by 0.08 eV where it comes nearest. In that state, with two unpaired electrons and 67% of the atoms' spin on one Rh, it has 6 Te at 2.74 to 2.95 Å, where Ge had 6 Te at 2.81 to 3.23 Å. This isn't the light of a transition within Rh's own d or f shells, which wasn't calculated. With so little relaxation the barrier can't be told from noise either. In our tests in GaN, this method's emission peaks were 0.15 to 0.9 eV too low.", "These further numbers aren't settled. A state at a charge of +1 isn't counted, since a carrier is too loosely held for this method to be trusted on its energy. If it is counted, then by r²SCAN+rVV10's own states, at +1, 0, −1, −2 and −3, (+1/0) lies 0.08 eV above the valence-band top. A carrier in a wide orbital is counted from its band edge there, and moves with it from r²SCAN to HSE06. The energy of so spread a hole depends on the cell. At its one k-point, the perfect crystal's highest filled level lies 0.41 eV below the valence-band top.", "Each charge's spin was chosen at a k-point that splits degenerate levels, and in PBEsol unless another came close there, so a higher one may be the true one. At a charge of −3 it has moved so far that it is really an interstitial beside a vacancy. Only the nearest neighbours are listed, so longer bonds may be left out.", "The functionals r²SCAN+rVV10 and HSE06 agree that this defect can turn negative (an acceptor level), but not on whether it can also turn positive (a donor level): in r²SCAN+rVV10 it is stable at a charge of 0 and −3; in HSE06 at +1, −2 and −3. A level counts here however deep it is, and needn't dope the crystal. In r²SCAN+rVV10 a state at a disputed charge isn't counted, so that difference may not be real. Further charges may be stable in each. No level has a value in two of them. These results aren't independent: the hybrid starts from r²SCAN+rVV10's structures and spins and tries no other charge, and r²SCAN+rVV10 takes HSE06's band edges. The defect wasn't calculated in DD-RSH-CAM.", "Across a series of dopants on Ge's site in this crystal, r²SCAN+rVV10 and HSE06 agree on the trend of the levels that both give as values. Among 13 dopants, 33 pairs of those levels have the same charges and lie at least 5% of the gap apart in some functional, and both put 33 of these pairs in the same order. That leaves out any level that one of them doesn't settle, on which they may agree less. On whether a dopant can turn positive, negative, both or neither anywhere in the gap, they agree for 17 of the 21 whose stable charges both give. DD-RSH-CAM has too few of those levels to be compared.", "The remaining notes are on the crystal's structure and ground state.", "The crystal lies 24 meV per atom above another structure of this formula, one from Alexandria in space group R-3m, whose strongest bonds, judged by their lengths, form layers."]}, "run_times": {"this_property": ["Our DFT code, r²SCAN single point, 2 runs (2 atoms): 4 s (9×9×9 k-mesh) and 7 s (196 k-points) on 4 vCPUs (Intel Xeon).", "Our DFT code, r²SCAN single point with band energies, 4 runs (2 atoms): from 4 s (432 k-points, bands at 45 k-points) to 12 s (432 k-points, bands at 249 k-points) on 4 vCPUs, summing to 24 s.", "Our DFT code, HSE06 single point with band energies (2 atoms, 7×7×7 k-mesh, bands at 8 k-points): 24 s on 16 vCPUs (AMD EPYC).", "Our DFT code, r²SCAN DFPT Γ-point phonons, permittivity and Born charges with their ground state (2 atoms, 9×9×9 k-mesh, 18×18×18 k-mesh for the density and further k-points of its own for the field's response): 2.0 min on 4 vCPUs (AMD EPYC).", "pydefect, finite-size charge corrections, 49 runs: 2 to 3 s each on 4 vCPUs, summing to 1.7 min.", "Its runs, timed or not, include those on the perfect crystal, and any on an element, but not those behind its hull of competing phases."]}}